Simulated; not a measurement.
{"formula": "CoI2", "space_group": "P-3m1", "property": "relaxed structure and formation energy", "method": {"name": "r²SCAN+U+rVV10 (U = 2.3 eV on Co)", "program": "our DFT code", "known_error": "On oxides and halides with a U in our tests, it missed measured formation enthalpies by 0.03 eV per atom and volumes by 2% on average. Its competing phases and elements may have used any of our builds. Put on one zero, their energies agreed within 0.13 meV per atom in nine of ten, but about one magnetic run in fifty ended in another state."}, "notes": ["A learned potential took the relaxation's first steps, and DFT finished it. No distortion of lower symmetry was looked for, except any that an order of spins or orbitals brings, so the crystal may be unstable against one.", "The values with spin–orbit coupling rest on a further run, with no atom moved and the spins started along c. All the others leave it out. In our tests on six compounds, our DFT code and VASP differed by 0.01 eV per atom on average in the coupling's effect on the formation energy.", "The hull is built from a list of measured and predicted phases of these elements, in the same method. Most of those were relaxed by a learned potential and then loosely by DFT, which in a few left the potential's cell as it was.", "The energies of the metals with a U, and of O₂, F₂ and Cl₂, each have a shift that is fitted to measured formation enthalpies.", "The formation energy is relative to Co's fitted energy and solid I₂.", "Its gap is called direct or indirect in the zone of the magnetic cell, which is twice as large as the crystal's primitive cell and folds its bands.", "In our tests on five chlorides and bromides, the gap in r²SCAN with a U was up to 1.5 eV too narrow.", "With spin–orbit coupling a gap in r²SCAN+U+rVV10 is usually too narrow, so it needn't be nearer the real one than the gap without.", "r²SCAN+U+rVV10 can choose the wrong magnetic order, or give one to a crystal that really has none."], "caution": "Some of these results are doubtful; see the notes after them.", "values": {"formation_energy_eV_per_atom": -0.277, "energy_above_hull_meV_per_atom": 0, "band_gap_eV": 2.0, "gap_is_direct": false, "least_direct_gap_eV": 2.02, "density_g_per_cm3": 5.53, "volume_Å3_per_atom": 31.28, "magnetic_order": "antiferromagnetic", "kind_of_order_is_decided_in_this_method": true, "net_moment_μB_per_formula_unit": 0.0, "formation_energy_with_spin_orbit_eV_per_atom": -0.26, "band_gap_with_spin_orbit_eV": 1.68, "dimensions_of_bonding": 2, "is_polar": false, "nearest_neighbours_Å": {"Co–I": 2.81}, "neighbours": {"Co": "6 I at 2.81 Å [CoI₆ octahedron]", "I": "3 Co at 2.81 Å"}, "lowest_mixture_of_other_formulas": [{"formula": "CoI3", "space_group": "C2/m", "share_of_atoms": 0.889, "formation_energy_eV_per_atom": -0.082, "structure_is_by_analogy": true}, {"formula": "Co", "share_of_atoms": 0.111}], "energy_above_that_mixture_meV_per_atom": -204}, "measured": ["Measured at an unlisted temperature: a = 3.960 Å and c = 6.650 Å (Wyckoff, Crystal Structures, volume 1, 1963; COD 9009100). The relaxed volume is 3.9% larger. Only the cell is compared, since that entry's coordinates are uncertain.", "The measured magnetic order is antiferromagnetic, in a helical pattern, by neutron diffraction, at low temperature (quoted by McGuire, arXiv:1704.08225, 2017).", "The measured Néel temperature is 11 K (quoted by McGuire, arXiv:1704.08225, 2017).", "The measured melting point is 788 K, in vacuum (quoted by WebElements).", "A real order can be non-collinear, or repeat over a longer distance than any of the few arrangements that are calculated.", "Measured: density 5.68 g/cm³ (α).", "Measured: density 5.6 g/cm³ (hexagonal, 298 K).", "Measured: formation enthalpy -88.7 kJ/mol (298 K).", "Measured: formation enthalpy -0.304 eV/atom (CdI2 type, 298 K)."], "structure": {"cell": {"a": 4.039, "c": 6.642}, "sites": [["Co", "1a", 0, 0, 0], ["I", "2d", "1/3", "2/3", 0.2357]], "relaxed_in": "r²SCAN+U+rVV10 (U = 2.3 eV on Co)", "before_relaxation": {"source": "a calculated one from the Materials Project", "space_group": "P-3m1", "cell": {"a": 3.892, "c": 6.634}, "sites": [["Co", "1a", 0, 0, 0], ["I", "2d", "1/3", "2/3", 0.2228]]}}, "notes_on_the_results": {"notes": ["Through its 6 I, Co shares edges with 6 Co.", "The strongest bonds, judged by their lengths, form layers, and the shortest contact between those is I–I at 4.21 Å.", "Another structure of this formula, one built by analogy with a form of NiI₂, in space group R-3m, is level with the crystal, and has nearly the same volume.", "The relaxed crystal is itself among the listed phases, one from the Materials Project, and the Materials Project or the COD lists a sample in its space group.", "The lowest calculated mixture of competing phases rests on the fitted energy of Co, with which that metal's compounds are usually off by 0.1 eV for each of its atoms, and seldom by over 0.3. Alloys and other metal-rich compounds of Co are left out in r²SCAN+U+rVV10, and one of them might lower the mixture.", "Occupations of the d shells' natural orbitals, out of 1 for each spin, with U = 2.3 eV on Co: Co, majority 1.00 × 5 and minority 0.99 × 2, 0.18 × 2, 0.03.", "The electrons with a U may settle in several states, and this is the lowest that a search found in this cell."]}, "run_times": {"relaxation_and_ground_state": ["Our DFT code, r²SCAN+U+rVV10 single point, 16 runs: from 4 s (3 atoms, 144 k-points, spin-polarised) to 11 s (6 atoms, 72 k-points, spin-polarised, light settings) on 4 vCPUs, summing to 1.8 min.", "Our DFT code, r²SCAN+U+rVV10 single point, 2 runs (12 atoms, 48 k-points, spin-polarised, light settings): 7 to 8 s each on 16 vCPUs (AMD EPYC).", "Our DFT code, r²SCAN+U+rVV10 search for the lowest filling of the orbitals, 3 runs (36 k-points, spin-polarised, light settings): from 7 s (6 atoms) to 27 s (3 atoms) on 4 vCPUs (AMD EPYC), summing to 43 s.", "Our DFT code, r²SCAN+U+rVV10 relaxation (3 atoms, 144 k-points, spin-polarised, 7 steps): 9 s on 4 vCPUs (AMD EPYC).", "Our DFT code, r²SCAN+U+rVV10 relaxation, 3 runs (spin-polarised): from 5 s (3 atoms, 450 k-points, 3 steps) to 13 s (3 atoms, 450 k-points, 7 steps) on 16 vCPUs (AMD EPYC), summing to 26 s.", "Our DFT code, r²SCAN+U+rVV10 single point with band energies, 2 runs (6 atoms, 225 k-points, spin-polarised): 6 s (bands at 36 k-points) and 7 s (bands at 59 k-points) on 16 vCPUs (AMD EPYC).", "Our DFT code, r²SCAN+U+rVV10 single point with band energies (6 atoms, 36 k-points, bands at 10 k-points, spin-polarised): 9 s on 4 vCPUs (AMD EPYC).", "Our DFT code, r²SCAN+U+rVV10+SOC single point with band energies (6 atoms, 36 k-points, bands at 10 k-points): 59 s on 4 vCPUs (AMD EPYC).", "Our DFT code, r²SCAN+U+rVV10+SOC single point with band energies (6 atoms, 36 k-points, with a search for the band edges over many further k-points): 61 s on 16 vCPUs (AMD EPYC).", "Together these used 46 vCPU-minutes."]}}